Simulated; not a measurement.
{"formula": "Pd2CuAl3", "space_group": "P4/mmm", "property": "orbital make-up of the electronic states", "method": {"name": "r²SCAN, with Löwdin's projections of the states", "program": "our DFT code", "known_error": "In our tests on 61 crystals, our DFT code and VASP agreed within 0.05 eV on a centre and 1 point on a share nine times in ten, but another choice of orbitals often changes a share by 10 to 60% of itself, and typically moves a centre by 0.1 eV, or by 0.3 for an early metal's d and 0.7 for a metal's p."}, "notes": ["Our DFT code projects the states on free atoms' orbitals, made orthogonal by Löwdin's method, and our own script averages over energy, so counts and shares are approximate.", "A shell's centre is the mean energy of the middle 80% of its filled states, over all its element's atoms, and its marks are the means around their 10% and 90% points. Its count includes its share of the bonds, so a formally empty shell has one too.", "Energies are from the Fermi level, and states are counted down to −12 eV, or −17 for Al 3p. A shell may have gaps between its marks, so its centre is a mean and needn't be a level. Weight in a distant band can pull a mark far out, and the centre too.", "Densities of states are of both spins, and are converged to about 5%, except beside narrow peaks and in dips. Those at the Fermi level are averaged over about 0.1 eV, so beside a steep edge they take in its tail.", "The rest of the states lies in shells that aren't named, such as most elements' outer s, or in no orbital, as between the atoms. Most metals' empty p shells aren't projected on, so their neighbours' counts and shares take in part of that weight."], "caution": "The crystal's structure or ground state is in some doubt; see the notes after the results.", "structure": {"cell": {"a": 3.036, "c": 8.972}, "sites": [["Pd", "2g", 0, 0, 0.3279], ["Cu", "1a", 0, 0, 0], ["Al", "1d", 0.5, 0.5, 0.5], ["Al", "2h", 0.5, 0.5, 0.1612]], "relaxed_in": "r²SCAN", "starting_structure": "a calculated one from the Alexandria database"}, "values": {"filled_shells": {"Pd 4d": {"electrons_per_atom": 9.4, "centre_eV": -4.31, "lower_mark_eV": -6.2, "upper_mark_eV": -2.4}, "Cu 3d": {"electrons_per_atom": 9.7, "centre_eV": -4.22, "lower_mark_eV": -5.4, "upper_mark_eV": -3.2}, "Al 3p": {"electrons_per_atom": 2.3, "centre_eV": -4.49, "lower_mark_eV": -8.4, "upper_mark_eV": -0.9}}, "states_at_the_fermi_level_per_eV_per_atom": 0.26, "mean_states_per_eV_per_atom_in_ranges_from_the_fermi_level": {"−1.5 to 0 eV": 0.32, "−0.3 to 0 eV": 0.26, "0 to 0.3 eV": 0.26, "0 to 1.5 eV": 0.2}, "shares_at_the_fermi_level_percent": {"Al 3p": 51, "Pd 4d": 23, "Cu 3d": 4, "the rest": 22}, "states_at_the_fermi_level_per_eV_per_atom_of_its_element": {"Pd 4d": 0.18, "Cu 3d": 0.062, "Al 3p": 0.27}}, "ground_state": {"method": "r²SCAN", "program": "our DFT code", "energy_above_hull_meV_per_atom": 25, "magnetic_order": "none"}, "notes_on_the_results": {"notes": ["Within 1.5 eV of the Fermi level the density of states, per eV and atom and averaged over about 0.1 eV, is highest (0.45) at −1.15 eV. Within 1.5 eV of the Fermi level it is lowest (0.14) at +0.95 eV.", "The remaining notes are on the crystal's structure and ground state.", "Another structure of this formula, one from Alexandria in space group P-3m1, lies 9 meV per atom below the crystal."]}, "run_times": {"this_property": ["Our DFT code, r²SCAN single point with density of states (6 atoms, 576 k-points, 3,872-point k-mesh for the density of states): 24 s on 4 vCPUs (AMD EPYC)."]}}